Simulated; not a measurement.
{"material": "LaNi2", "space_group": "Fd-3m (227)", "method": "Plane-wave PAW DFT in our DFT code, on a perfect, fully ordered crystal, which may really be disordered, or stable only at another pressure or temperature. The main method, r²SCAN, relaxed it at 0 K within its space group, and searched its primitive cell for a lower electronic or magnetic state. Its Fermi surface is in r²SCAN, PBEsol, LAK (the meta-GGA of Lebeda, Aschebrock and Kümmel), HSE06 and r²SCAN with spin–orbit coupling, all from that structure and any moments, with no further search. Spin–orbit coupling is left out unless it's named. The interpolated bands were cut into sheets at a row of energies, for a thermal mean at 295 K, and Chambers's formula was summed over the electrons' semiclassical orbits on them, without magnetic breakdown. Except in any section on phonons, the scattering isn't calculated. Every state is assumed to have either the same mean free path λ or the same relaxation time, whose size then cancels from the weak-field Hall coefficient. In PBEsol the sheets are the program's coarser ones, since the run with the usual ones failed. The Hall tensors for assumed scattering in PBEsol, at 295 K, and any bands' parts of them, come instead from further runs, in which our own code summed the weak-field limit of Chambers's formula over the sheets' triangles, with no orbits. Those sheets were cut at the usual accuracy, though in PBEsol without the program's optional refinement.", "definitions": "The Hall tensor R is that of E = (R B) × J, and is negative for electrons. Its mean is a third of its trace. The Hall density is 1/|eR|, from that mean, and counts the carriers only for a single round pocket. ρλ is the resistivity times an equal path, and its mean is that of the mean conductivity. The Hall mobility is the size of the mean R over the mean resistivity, so in an anisotropic metal it mixes directions. It's left out where the anisotropy is extreme, or puts it above the mobility for every choice of axes. The ballistic conductance is per area of the named plane. x lies along a, y in the plane of a and b, and z at right angles to both.", "tests": "Our tests, as shares of a Hall tensor's largest component (or of 0.5e-10 m³/C, if that is more), for assumed scattering: in the main method, finer meshes and sheets moved about 4,000 metals' tensors at 0 K by a median 0.3%, about one in 100 by over 10%, and the worst by 56%. Our own sum over the triangles stands in for the orbits where the usual sheets failed, where ρλ differs over tenfold between directions, or where the tensors at 0 and 295 K lie very far apart. In PBEsol, VASP with BoltzTraP2 repeated 131 cells of up to 8 atoms within a median 2.5% for equal paths and 5% for equal times, though a tenth were over about 20% off, and the worst 73%. The finer settings moved the mean transverse magnetoresistance at 100 T nm by a median 0.3% of itself and up to 20%, where it's over 0.001%. HSE06's k-mesh is twice as coarse as the others', and neither it nor the phonons' meshes were tested.", "lab_check": "Our Hall coefficients missed their lab check, which was fixed beforehand for equal paths. In 15 nonmagnetic compounds at room temperature, two of them silicides and none an aluminide, the main method's differed from the measured ones by a median 59%, with one sign wrong, and 5 of 14 elements' signs were wrong too. For equal times the compounds' differed by 57%, with no sign wrong. With the phonons' own scattering they differed by 39%, with no sign wrong, in the 14 that gave a value. Most of the measurements are of films or were read off figures, and three doubtful ones were left out. Other studies of three of our worst misses, which we looked for only afterwards, differ from those used by up to tenfold and lie nearer to ours, so these figures may overstate our errors up to twofold.", "series": ["The La–Ni system: Hall coefficients", "Crystals in Fd-3m with 4 Ni and 2 X in the primitive cell: Hall coefficients", "Crystals in Fd-3m with 2 La and 4 X in the primitive cell: Hall coefficients"], "doubts": ["Some of these results are doubtful; see the notes after them."], "with_the_phonons'_scattering": "Its phonons weren't calculated, so its stability is unchecked too.", "Hall_coefficient_at_295_K_for_assumed_scattering_1e-10_m3_C": {"r²SCAN": {"equal_mean_free_paths": 2.78, "equal_relaxation_times": 2.77}, "PBEsol": {"equal_mean_free_paths": 2.9, "equal_relaxation_times": 3.03}, "LAK": {"equal_mean_free_paths": 2.62, "equal_relaxation_times": 2.63}, "HSE06": {"equal_mean_free_paths": 3.67, "equal_relaxation_times": 3.75}, "r²SCAN with spin–orbit coupling": {"equal_mean_free_paths": 2.8, "equal_relaxation_times": 2.62}}, "its_mean_for_equal_paths": {"sign": "All 5 methods with a value have it positive, though they share that assumption.", "range_across_methods_1e-10_m3_C": 1.05, "as_percent_of_their_mean_size": 36.0}, "from_that_mean": {"r²SCAN": {"sign": "as of holes", "Hall_density_1e22_per_cm3": 2.24, "Hall_density_per_atom": 0.365, "Hall_mobility_for_each_nm_of_path_cm2_V_s": 1.76}, "PBEsol": {"sign": "as of holes", "Hall_density_1e22_per_cm3": 2.15, "Hall_density_per_atom": 0.35, "Hall_mobility_for_each_nm_of_path_cm2_V_s": 1.82}, "LAK": {"sign": "as of holes", "Hall_density_1e22_per_cm3": 2.38, "Hall_density_per_atom": 0.387, "Hall_mobility_for_each_nm_of_path_cm2_V_s": 1.6}, "HSE06": {"sign": "as of holes", "Hall_density_1e22_per_cm3": 1.7, "Hall_density_per_atom": 0.277, "Hall_mobility_for_each_nm_of_path_cm2_V_s": 2.33}, "r²SCAN with spin–orbit coupling": {"sign": "as of holes", "Hall_density_1e22_per_cm3": 2.23, "Hall_density_per_atom": 0.363, "Hall_mobility_for_each_nm_of_path_cm2_V_s": 1.76}}, "by_band_in_r²SCAN_for_equal_paths": {"about": "The bands near the Fermi level, upwards in energy, but for those with next to no part. Two that a screw axis sticks together on a face of the zone count as one.", "bands": [{"percent_of_the_conductivity": 55.3, "part_of_the_mean_Hall_coefficient_1e-10_m3_C": 4.33}, {"percent_of_the_conductivity": 21.3, "part_of_the_mean_Hall_coefficient_1e-10_m3_C": -0.984}, {"percent_of_the_conductivity": 23.4, "part_of_the_mean_Hall_coefficient_1e-10_m3_C": -0.565}]}, "magnetoresistance": {"about": "The rise of the resistivity in a field, in % and to no finer than 0.001, for equal paths. It depends only on the field times the path. A mean is over fields and currents along x, y and z. These values have no lab check.", "transverse_mean": {"r²SCAN": {"100 T nm": 0.53, "1000 T nm": 33.0}, "PBEsol": {"100 T nm": 0.58, "1000 T nm": 34.0}, "LAK": {"100 T nm": 0.55, "1000 T nm": 34.0}, "HSE06": {"100 T nm": 0.49, "1000 T nm": 34.0}, "r²SCAN with spin–orbit coupling": {"100 T nm": 0.53, "1000 T nm": 33.0}}, "longitudinal_mean": {"r²SCAN": {"100 T nm": 0.11, "1000 T nm": 3.3}, "PBEsol": {"100 T nm": 0.13, "1000 T nm": 3.4}, "LAK": {"100 T nm": 0.11, "1000 T nm": 3.3}, "HSE06": {"100 T nm": 0.099, "1000 T nm": 3.0}, "r²SCAN with spin–orbit coupling": {"100 T nm": 0.1, "1000 T nm": 3.2}}}, "Fermi_surface": {"r²SCAN": {"rho_lambda_1e-16_ohm_m2": 15.8, "mean_speed_1e5_m_s": 4.34, "ballistic_conductance_1e15_S_m2": {"(001)": 0.424, "(110)": 0.478, "(111)": 0.498}}, "PBEsol": {"rho_lambda_1e-16_ohm_m2": 15.9, "mean_speed_1e5_m_s": 4.1, "ballistic_conductance_1e15_S_m2": {"(001)": 0.422, "(110)": 0.475, "(111)": 0.494}}, "LAK": {"rho_lambda_1e-16_ohm_m2": 16.4, "mean_speed_1e5_m_s": 4.36, "ballistic_conductance_1e15_S_m2": {"(001)": 0.408, "(110)": 0.46, "(111)": 0.482}}, "HSE06": {"rho_lambda_1e-16_ohm_m2": 15.7, "mean_speed_1e5_m_s": 5.83, "ballistic_conductance_1e15_S_m2": {"(001)": 0.433, "(110)": 0.48, "(111)": 0.499}}, "r²SCAN with spin–orbit coupling": {"rho_lambda_1e-16_ohm_m2": 15.9, "mean_speed_1e5_m_s": 4.25, "ballistic_conductance_1e15_S_m2": {"(001)": 0.42, "(110)": 0.475, "(111)": 0.495}}}, "at_0_K": {"Hall_coefficient_1e-10_m3_C": {"r²SCAN": {"equal_mean_free_paths": 2.88, "equal_relaxation_times": 2.8}}, "largest_change_of_a_component_with_finer_meshes_and_sheets_in_r²SCAN": {"equal_mean_free_paths": {"1e-10_m3_C": 0.003, "percent_of_the_largest_component": 0.1}, "equal_relaxation_times": {"1e-10_m3_C": 0.005, "percent_of_the_largest_component": 0.2}}}, "copper_calculated_likewise": {"Hall_coefficient_at_295_K_1e-10_m3_C": {"with_the_phonons'_scattering": {"r²SCAN": -0.399, "PBEsol": -0.389, "RPBE": -0.477}, "equal_mean_free_paths": {"r²SCAN": -0.357, "PBEsol": -0.358, "LAK": -0.35, "HSE06": -0.375}, "equal_relaxation_times": {"r²SCAN": -0.452, "PBEsol": -0.453, "LAK": -0.444, "HSE06": -0.472}}, "transverse_magnetoresistance_at_100_T_nm_percent": {"r²SCAN": 0.027, "PBEsol": 0.027, "LAK": 0.027, "HSE06": 0.028}}, "structure_in_r²SCAN": {"conventional_cell": {"lengths_A": [7.311, 7.311, 7.311], "angles_deg": [90.0, 90.0, 90.0]}, "primitive_vectors_A": [[0.0, 3.6555, 3.6555], [3.6555, 0.0, 3.6555], [3.6555, 3.6555, 0.0]], "fractional_sites": [["La", 0.75, 0.75, 0.75], ["La", 0.5, 0.5, 0.5], ["Ni", 0.125, 0.125, 0.125], ["Ni", 0.125, 0.125, 0.625], ["Ni", 0.125, 0.625, 0.125], ["Ni", 0.625, 0.125, 0.125]]}, "notes_on_the_results": {"doubts": ["In HSE06 the program warned of a possible lower state, with a gap or unpaired spins, though true metals can get that warning too. None was searched for."]}, "run_times": ["r²SCAN relaxation of the crystal, with a search for lower electronic states, in our DFT code (6 atoms): 42 s on 32 vCPUs (Intel Xeon).", "r²SCAN Fermi sheets at 295 K, with their orbits in a magnetic field, in our DFT code (6 atoms): 1,383 s on 16 vCPUs (AMD EPYC 9755).", "r²SCAN Fermi sheets at 0 K, with their orbits in a magnetic field, in our DFT code, 2 runs (6 atoms): 12 to 14 s each on 16 vCPUs (AMD EPYC, Intel Xeon).", "PBEsol Fermi sheets at 295 K, with their orbits in a magnetic field, in our DFT code, in which at least one calculation stopped for want of memory: 36 s on 16 vCPUs (AMD EPYC 9755).", "PBEsol Fermi sheets at 295 K, with their orbits in a magnetic field, in our DFT code (6 atoms): 30 s on 16 vCPUs (Intel Xeon).", "LAK Fermi sheets at 295 K, with their orbits in a magnetic field, in our DFT code (6 atoms): 148 s on 16 vCPUs (AMD EPYC).", "HSE06 Fermi sheets at 295 K, with their orbits in a magnetic field, in our DFT code (6 atoms): 182 s on 16 vCPUs (AMD EPYC 9755).", "r²SCAN with spin–orbit coupling Fermi sheets at 295 K, with their orbits in a magnetic field, in our DFT code (6 atoms): 158 s on 16 vCPUs (Intel Xeon).", "PBEsol Fermi sheets at 295 K, for the sum over their triangles, in our DFT code (6 atoms): 38 s on 16 vCPUs (AMD EPYC)."]}